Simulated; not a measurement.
{"formula": "BaEuMnS3", "space_group": "Cmcm", "property": "Bader charges", "method": {"name": "r²SCAN+rVV10, with Bader's analysis of the density", "program": "our DFT code", "known_error": "In our tests on over 100 crystals, our DFT code's and VASP's mean charges of an element differed by 0.01 e in the median, and by about 0.3 e at most, in perchlorates, where our DFT code's match a calculation with all the electrons."}, "notes": ["A Bader charge is not an oxidation state: in a salt it's usually smaller, and in an alloy it also counts how the atoms share the space.", "Our own script averages the atoms' charges, and gives any maximum of the density on a bond between two like atoms of a non-metal or metalloid to those atoms.", "Electrons between the atoms, as in an electride, count as an atom's unless the density has a maximum there.", "The remaining notes are on the crystal's structure and ground state.", "r²SCAN can make the volume of a compound of divalent Eu 5% too small.", "r²SCAN+rVV10 can give a metal moments that are too large, or that the real one lacks, and can choose the wrong order."], "caution": "The crystal's structure or ground state is in some doubt; see the notes after the results.", "values": {"mean_charges_e": {"Ba": 1.49, "Eu": 1.53, "Mn": 1.05, "S": -1.35}, "mean_basin_volumes_Å3": {"Ba": 27.1, "Eu": 18.8, "Mn": 13.4, "S": 31.3}}, "structure": {"cell": {"a": 4.15, "b": 13.636, "c": 10.823}, "sites": [["Ba", "4c", 0, 0.2552, 0.25], ["Eu", "4a", 0, 0, 0], ["Mn", "4c", 0, 0.5326, 0.25], ["S", "4c", 0, 0.9329, 0.25], ["S", "8f", 0, 0.3637, 0.5755]], "relaxed_in": "r²SCAN+rVV10", "starting_structure": "a calculated one from the Open Quantum Materials Database"}, "ground_state": {"method": "r²SCAN+rVV10", "program": "our DFT code", "energy_above_hull_meV_per_atom": 50, "magnetic_order": "ferrimagnetic", "kind_of_order_is_decided_in_this_method": false}, "notes_on_the_results": {"notes": ["The remaining notes are on the crystal's structure and ground state.", "The magnetic order is undecided, since the lowest states are too close to rank with confidence.", "r²SCAN puts europium's filled 4f states too high, which often closes a gap, and then makes its magnetic order unreliable. In that functional the crystal's electrons nearly fill whole bands, so the real one may well be a semiconductor."]}, "run_times": {"this_property": ["Our DFT code, r²SCAN+rVV10 single point with Bader charges (12 atoms, 288 k-points, spin-polarised): 90 s on 16 vCPUs (Intel Xeon)."]}}